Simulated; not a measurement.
{"formula": "Na3USe4", "space_group": "Cmmm", "property": "altermagnetism and spin splitting", "method": {"name": "r²SCAN+rVV10", "program": "dft", "known_error": "Its classing of a given order agreed with a second analysis for all 137 antiferromagnets in our tests, so it is as sure as the calculated order and structure."}, "notes": ["The values leave out spin–orbit coupling.", "The remaining notes are on the crystal's structure and ground state.", "A partly filled 5f shell has several states in r²SCAN, and a calculation can end in one that is up to 0.1 eV per atom above the lowest, with another gap and another ranking of the magnetic orders.", "The moments on uranium are the spins alone, without the orbital moment, which opposes the spin and is usually as large or larger. The real moments on uranium, and their order, may be quite different, or they may vanish.", "r²SCAN puts the filled 5f levels of uranium too high and the empty ones too low, so the real gap may be much wider than r²SCAN's.", "With spin–orbit coupling a gap in r²SCAN+rVV10 is usually too narrow, so it needn't be nearer the real one than the gap without.", "r²SCAN+rVV10 can choose the wrong magnetic order, or give one to a crystal that really has none."], "caution": "The crystal's structure or ground state is in some doubt; see the notes after the results.", "values": {"is_altermagnet": false, "largest_spin_moment_within_a_sphere_μB": 1.33}, "structure": {"cell": {"a": 8.314, "b": 11.568, "c": 4.19}, "sites": [["Na", "2a", 0, 0, 0], ["Na", "4f", 0.25, 0.25, 0.5], ["U", "2b", 0.5, 0, 0], ["Se", "4h", 0.2711, 0, 0.5], ["Se", "4i", 0, 0.2695, 0]], "relaxed_in": "r²SCAN+rVV10", "starting_structure": "a calculated one, made by putting other elements into a structure from the Materials Project or the Crystallography Open Database and relaxing it with the learned potential PET-OMat"}, "ground_state": {"method": "r²SCAN+rVV10", "program": "dft", "energy_above_hull_meV_per_atom": 27, "magnetic_order": "antiferromagnetic"}, "notes_on_the_results": {"notes": ["In the calculated order, spins are opposed in all of the U–U pairs at 4.19 Å. The real crystal's pattern can be another.", "It isn't an altermagnet, since a translation takes one spin's atoms to the other's, which makes the two spins' bands the same at every k-point. None of the orders that were searched is one.", "The remaining notes are on the crystal's structure and ground state.", "The crystal lies 27 meV per atom above another structure of this formula, one from Alexandria in space group P2/c."]}}